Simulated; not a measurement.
{"formula": "LaFeRuP2", "space_group": "I-4m2", "property": "relaxed structure and formation energy", "method": {"name": "r²SCAN", "program": "dft", "known_error": "On magnetic metals in our tests, it missed measured formation enthalpies by 0.08 eV per atom and volumes by 2% on average. Its competing phases and elements may have used any of our builds. Put on one zero, their energies agreed within 0.13 meV per atom in nine of ten, but about one magnetic run in fifty ended in another state."}, "notes": ["A learned potential took the relaxation's first steps, and DFT finished it. No distortion of lower symmetry was looked for, except any that an order of spins or orbitals brings, so the crystal may be unstable against one.", "The hull is built from a list of measured and predicted phases of these elements, in the same method. Most of those were relaxed by a learned potential and then loosely by DFT, which in a few left the potential's cell as it was.", "In our tests the cohesive energies of 22 transition metals missed by 0.4 eV per atom on average, and a compound carries its elements' errors in proportion.", "The states at the Fermi level are averaged over about 0.1 eV.", "Our list of phases has no other structure of this formula, so none was compared.", "r²SCAN puts the magnetic metals Cr, Fe and Co too low in energy beside many of their compounds, so one that has been made can seem unstable, most of all where that element is among its competing phases. In our tests, the formation energies of CoSb, Co₂P, Zr₂Co, HfCo₂, FeGe, FeSi and Cr₃Si lay about 0.1 to 0.2 eV per atom above measured ones, but those of Pt's alloys with Cr or Fe (CrPt₃, FePt, FePt₃ and Fe₃Pt) lay about as far below.", "r²SCAN can give a metal moments that are too large, or that the real one lacks, and can choose the wrong order."], "values": {"formation_energy_eV_per_atom": -0.981, "energy_above_hull_meV_per_atom": 59, "cohesive_energy_eV_per_atom": 5.31, "band_gap_eV": 0.0, "states_at_fermi_level_per_eV_per_atom": 0.71, "unenhanced_sommerfeld_coefficient_mJ_per_K2_per_mol_of_atoms": 1.67, "density_g_per_cm3": 7.0, "volume_Å3_per_atom": 16.99, "magnetic_order": "antiferromagnetic", "kind_of_order_is_decided_in_this_method": true, "net_moment_μB_per_formula_unit": 0.0, "dimensions_of_bonding": 3, "is_polar": false, "nearest_neighbours_Å": {"Fe–P": 2.26, "Ru–P": 2.26, "La–P": 3.21}, "neighbours": {"La": "8 P at 3.21 Å, 4 Fe at 3.40 Å, 4 Ru at 3.40 Å and 4 La at 3.91 Å [LaP₈ cube; 2 more P at 3.92 Å]", "Fe": "4 P at 2.26 Å, 4 Ru at 2.77 Å and 4 La at 3.40 Å [FeP₄ tetrahedron, angles 105 to 119°]", "Ru": "4 P at 2.26 Å, 4 Fe at 2.77 Å and 4 La at 3.40 Å [RuP₄ tetrahedron, angles 105 to 119°]", "P": "2 Fe at 2.26 Å, 2 Ru at 2.26 Å and 4 La at 3.21 Å"}, "shortest_distances_of_other_pairs_Å": {"Fe–Fe": 3.91, "Ru–Ru": 3.91}, "lowest_mixture_of_other_formulas": [{"formula": "LaRu2P2", "space_group": "I4/mmm", "share_of_atoms": 0.5, "formation_energy_eV_per_atom": -1.155, "structure_is_from": "the Materials Project"}, {"formula": "Fe3P", "space_group": "I-4", "share_of_atoms": 0.2, "formation_energy_eV_per_atom": -0.264, "structure_is_from": "the Materials Project"}, {"formula": "LaP", "space_group": "Fm-3m", "share_of_atoms": 0.2, "formation_energy_eV_per_atom": -1.823, "structure_is_from": "the Materials Project"}, {"formula": "FeP", "space_group": "Pnma", "share_of_atoms": 0.1, "formation_energy_eV_per_atom": -0.45, "structure_is_from": "the Materials Project"}], "energy_above_that_mixture_meV_per_atom": 59}, "structure": {"cell": {"a": 3.911, "c": 11.102}, "sites": [["La", "2a", 0, 0, 0], ["Fe", "2c", 0, 0.5, 0.25], ["Ru", "2d", 0, 0.5, 0.75], ["P", "4e", 0, 0, 0.3528]], "relaxed_in": "r²SCAN", "before_relaxation": {"source": "a calculated one from the Alexandria database", "space_group": "I-4m2", "cell": {"a": 3.94, "c": 10.9}, "sites": [["La", "2a", 0, 0, 0], ["Fe", "2c", 0, 0.5, 0.25], ["Ru", "2d", 0, 0.5, 0.75], ["P", "4e", 0, 0, 0.3552]]}}, "notes_on_the_results": {"notes": ["Through its 8 P, La shares faces with 4 La, edges with 4 La, 4 Fe and 4 Ru, and corners with 8 Fe and 8 Ru. Through its 4 P, Fe shares edges with 4 La and 4 Ru, and corners with 8 La and 4 Fe (Fe–P–Fe 119°). Through its 4 P, Ru shares edges with 4 La and 4 Fe, and corners with 8 La and 4 Ru (Ru–P–Ru 119°).", "The formation energy is relative to double hcp La, ferromagnetic bcc Fe, hcp Ru and black P (measured enthalpies usually start from red P or else from white P, which lies higher)."]}, "run_times": {"relaxation_and_ground_state": ["The learned potential PET-OMat, first guess at the structure, which DFT may not use (5 atoms): 12 s on 4 vCPUs (AMD EPYC).", "r²SCAN single point, 12 runs: from 6 s (5 atoms, 400 k-points, light settings) to 36 s (10 atoms, 200 k-points, spin-polarised, light settings) on 4 vCPUs (AMD EPYC), summing to 3.1 min.", "r²SCAN single point, 2 runs (10 atoms, spin-polarised): 20 s (288 k-points, light settings) and 58 s (540 k-points) on 16 vCPUs (AMD EPYC).", "r²SCAN relaxation, 4 runs (5 atoms): from 17 s (512 k-points, 5 steps) to 55 s (400 k-points, spin-polarised, 8 steps) on 4 vCPUs (AMD EPYC), summing to 2.2 min.", "r²SCAN relaxation, 3 runs (10 atoms, spin-polarised, 9 steps): from 23 s (200 k-points) to 35 s (225 k-points) on 16 vCPUs (AMD EPYC), summing to 88 s.", "r²SCAN single point with band energies (10 atoms, 540 k-points, bands at 314 k-points, spin-polarised): 87 s on 16 vCPUs (AMD EPYC).", "Together these used 89 vCPU-minutes."]}}